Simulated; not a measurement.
{"material": "Fm-3m VN(100) on I4₁/amd YSi₂(001)", "family": "joints between two conductors", "design": {"substrate": "YSi2", "film": "VN", "fit": 1}, "method": "One abrupt interface between two stoichiometric slabs in vacuum, at 0 K, with the film strained to the substrate. Each crystal was relaxed beforehand in r²SCAN+rVV10 in VASP. The learned potential PET-MAD ranked its faces and endings, and with D3 chose the arrangement, and but for a ferromagnet set the film's thinning and inner displacements and each slab's far face, which DFT holds as they are. r²SCAN+rVV10 in our DFT code (PAW, 480 eV, dipole correction) relaxed up to 6 Å on each side of the interface, and the same atoms of each slab alone, for up to three pairs of endings. The values are those of the pair with the highest work of separation less what its two cuts cost in the potential.", "check_against_measurements": {"summary": "The works were compared with published values for 30 pairs. The 6 pairs of solid elements, whose values rest on estimated surface energies, were 0.27 J/m² off (root mean square), but the 24 of a metal on a carbide, nitride or boride, mostly measured as liquid drops and then raised by 28% (the median by which the solid metals' calculated surface energies exceed their liquids' measured surface tensions), were 1.3 J/m² too high on average, and their differences hardly beat predicting none (1.15 against 1.26 J/m²). The work functions of 41 faces, nearly all of elements, were 0.31 eV off, and 0.11 eV too low on average. Works between other compounds, and the distance, are unchecked. About a fifth of the library was added after this comparison: most of its magnets, ordered alloys and semimetals, every crystal of over 24 atoms, and those with Pr, Nd or a noble gas.", "properties": {"work of separation": {"bar": "missed, with an error in a change of 1.18 J/m², against a bar of 0.45 and 1.44 for predicting no change", "least_change_taken_as_resolved": "1.45 J/m²"}, "contact potential": {"bar": "missed, with an error in a change of 0.41 eV, against a bar of 0.30 and 0.82 for predicting no change", "least_change_taken_as_resolved": "0.45 eV"}}}, "warnings": ["Nothing tests whether the two crystals would react, or whether this interface could be grown. Other faces, endings or oxygen contents can give very different values."], "substrate": {"formula": "YSi2", "space_group": "I4_1/amd", "lattice_lengths_A": [3.953, 3.953, 14.593], "face": "(001)", "cells_in_the_ending": 1, "outer_planes_before_relaxing": "Si, Y at 1.2 Å, Si at 2.4 Å", "bare_work_function_eV": 4.48}, "film": {"formula": "VN", "space_group": "Fm-3m", "lattice_lengths_A": [4.099, 4.099, 4.099], "face": "(100)", "cells_in_the_ending": 1, "outer_planes_before_relaxing": "VN, VN at 2.0 Å", "bare_work_function_eV": 3.79}, "fit": "2 cells of VN(100) on 1 of YSi₂(001), with [010] along [010], in 15.6 Å² and 36 atoms; the film is strained by −3.6% and −3.6% in the plane and +2.4% along its normal", "values": {"work_of_separation_J_per_m2": 1.39, "shortest_distance_across_A": 2.06, "contact_potential_eV": -0.69}, "standard_errors": {}, "definitions": {"work_of_separation_J_per_m2": "The energy to part the interface into two relaxed slabs, with the film still strained.", "shortest_distance_across_A": "The shortest distance between an atom of the substrate and one of the film.", "contact_potential_eV": "The film's work function less the substrate's, on the bare faces that join."}, "search": ["the learned potential PET-MAD, with D3's dispersion, relaxed 32 placings, and has a work of separation of 1.67 J/m² for this one", "YSi₂ ends, before relaxing and in one cell of its face, in Si, Y at 1.2 Å, Si at 2.4 Å", "VN ends, before relaxing and in one cell of its face, in VN, VN at 2.0 Å"], "other_endings": [], "bonding": "shortest distance across 2.06 Å (N–Si, the film's atom first); contacts within 1.17 times their covalent radii and 0.7 Å of both atoms' shortest: N–Si 6.4 per nm² at 2.06 Å, N–Y 6.4 per nm² at 2.54 Å, V–Si 25.6 per nm² at 2.56–2.57 Å", "structure": {"cell_A": [[3.953, 0.0, 0.0], [0.0, 3.953, 0.0], [0.0, 0.0, 38.4]], "symbols": "Si Y Si Si Y Si Si Y Si Si Y Si V N V N V N V N V N V N V N V N V N V N V N V N", "substrate_atoms": 12, "positions_from_the_learned_potential_A": [[1.98, 3.95, 6.56], [0.0, 1.97, 7.66], [1.98, 3.95, 8.85], [1.98, 1.97, 10.1], [3.95, 3.95, 11.29], [1.98, 1.98, 12.41], [0.0, 1.98, 13.66], [1.98, 3.95, 14.81], [0.0, 1.97, 16.0], [0.0, 3.95, 17.19], [1.98, 1.93, 18.57], [0.0, 3.88, 19.54], [3.87, 3.82, 31.55], [1.9, 3.82, 31.84], [3.87, 1.84, 29.75], [3.87, 3.81, 29.56], [3.87, 3.82, 27.5], [3.87, 1.84, 27.5], [0.0, 1.93, 25.47], [3.8, 3.89, 25.51], [0.06, 3.77, 23.53], [3.91, 1.82, 23.35], [0.01, 1.84, 21.19], [0.0, 3.83, 21.51], [1.9, 1.85, 31.55], [3.87, 1.85, 31.84], [1.9, 3.81, 29.75], [1.9, 1.84, 29.56], [1.9, 1.84, 27.5], [1.9, 3.82, 27.5], [1.81, 3.83, 25.45], [1.95, 1.86, 25.35], [1.91, 1.82, 23.13], [1.99, 3.8, 23.33], [1.98, 3.93, 21.15], [1.98, 1.93, 21.1]], "relaxed_positions_A": [[1.98, 3.95, 6.56], [0.0, 1.97, 7.66], [1.98, 3.95, 8.85], [1.98, 1.97, 10.1], [3.95, 3.95, 11.29], [1.98, 1.98, 12.41], [0.0, 1.98, 13.66], [1.98, 3.95, 14.83], [-0.0, 1.96, 16.02], [-0.01, 3.94, 17.3], [1.97, 1.96, 18.7], [-0.01, 3.93, 19.67], [3.98, 3.97, 31.78], [2.0, 3.97, 32.06], [3.98, 1.99, 29.97], [3.98, 3.96, 29.79], [3.98, 3.97, 27.73], [3.98, 1.99, 27.73], [-0.03, 2.06, 25.69], [4.03, 4.02, 25.76], [-0.04, 3.91, 23.79], [3.94, 1.95, 23.54], [-0.0, 1.96, 21.3], [-0.01, 3.93, 21.72], [2.0, 2.0, 31.78], [3.98, 2.0, 32.06], [2.0, 3.96, 29.97], [2.0, 1.99, 29.79], [2.0, 1.99, 27.73], [2.0, 3.97, 27.73], [2.07, 3.91, 25.7], [1.96, 1.95, 25.58], [1.96, 1.95, 23.22], [1.96, 3.93, 23.52], [1.97, 3.93, 21.3], [1.97, 1.96, 21.24]], "largest_force_eV_per_A": 0.061}, "run_times": ["structure search with the learned potential PET-MAD and D3 (36 atoms): 86 s on 16 vCPUs (AMD EPYC).", "r²SCAN+rVV10 relaxation of a slab in our DFT code, 3 runs (12 to 36 atoms): 14 to 120 s each on 16 vCPUs (AMD EPYC).", "r²SCAN+rVV10 single point of a slab in our DFT code, 3 runs (12 to 36 atoms): 8 to 27 s each on 16 vCPUs (AMD EPYC, Intel Xeon)."]}